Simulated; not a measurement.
{"formula": "Cu15Al4Sn", "space_group": "P4/mmm", "property": "Mössbauer parameters", "of": {"nucleus": "119Sn"}, "method": {"name": "r²SCAN", "program": "dft", "known_error": "In our tests its isomer shifts missed 27 measured ones by 0.12 mm/s on average, and its splittings were typically a quarter off, and too large for tin(II)."}, "notes": ["The parameters are for atoms at rest. Velocities are for the γ ray of 23.87 keV. The splitting has the sign of eQVzz, for the excited level's tabulated quadrupole moment Q of −132 mb (Stone, IAEA, INDC(NDS)-0833, 2021).", "The isomer shift is against CaSnO₃ or SnO₂, from the density at the nucleus by a straight line that is fitted to the measured shifts of 27 sites. How well it ranks similar crystals hasn't been tested.", "Spin–orbit coupling is left out, which can move the gradients at and beside Sn. In our tests it moved some heavy elements' by next to nothing, and Bi's in Bi₂Se₃ by over half.", "The remaining notes are on the crystal's structure and ground state.", "r²SCAN puts grey tin, the reference for Sn, about 0.1 eV per atom too far below white tin, the metal (against the real difference in Mehl et al., arXiv:2010.07168). So a metal's formation energy can be about 0.1 eV too high for each Sn atom, as our fit to measured intermetallics also finds, with a wide scatter. That changes its energy above the hull only where elemental Sn is a competing phase."], "structure": {"cell": {"a": 3.715, "c": 18.053}, "sites": [["Cu", "1a", 0, 0, 0], ["Cu", "2e", 0, 0.5, 0.5], ["Cu", "2g", 0, 0, 0.207], ["Cu", "2g", 0, 0, 0.4025], ["Cu", "4i", 0, 0.5, 0.1092], ["Cu", "4i", 0, 0.5, 0.3052], ["Al", "2h", 0.5, 0.5, 0.2075], ["Al", "2h", 0.5, 0.5, 0.4028], ["Sn", "1c", 0.5, 0.5, 0]], "relaxed_in": "r²SCAN", "starting_structure": "a calculated one from the Alexandria database"}, "values": {"sites": {"Sn": {"isomer_shift_mm_per_s": 1.5, "quadrupole_splitting_mm_per_s": -0.14, "Vzz_1e21_V_per_m2": 1.75, "asymmetry": 0, "Vzz_axis": "along c"}}}, "ground_state": {"method": "r²SCAN", "program": "dft", "energy_above_hull_meV_per_atom": 31, "magnetic_order": "none"}, "notes_on_the_results": {"notes": ["By Löwdin's projections, Sn's valence shell holds 1.51 s and 3.41 p electrons, of which the p orbital along the axis of Vzz holds 1.14 electrons, and the two across it 1.13 each on average. These counts move charge from anions to cations, so they compare only between sites with like neighbours, and to about 0.03 electron. In our tests an imbalance of under 0.2 electron followed the gradient poorly. In a few test crystals an s electron was worth about +3.6 mm/s of shift, and a p electron −0.4."]}, "run_times": {"this_property": ["r²SCAN single point with electric field gradients, 2 runs (20 atoms): 35 s (507 k-points) and 53 s (864 k-points) on 16 vCPUs (Intel Xeon).", "r²SCAN single point (20 atoms, 900 k-points): 82 s on 16 vCPUs (Intel Xeon).", "Together these used 45 vCPU-minutes."]}}